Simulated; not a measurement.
{"formula": "Ti6Sn2S", "space_group": "P-62m", "property": "electric field gradients and quadrupole couplings", "method": {"name": "r²SCAN", "program": "dft", "known_error": "In our tests on 74 crystals, 83 quadrupole couplings of various elements lay typically 10% from the measured ones, and within 25% four times in five, though small ones can be far off."}, "notes": ["The gradients are for atoms at rest. Vzz is the tensor's principal value of largest size. A coupling is the size of eQVzz/h, for the isotope's tabulated quadrupole moment Q (Stone, IAEA, INDC(NDS)-0833, 2021). A site's number counts its element's sites in the structure's order.", "Spin–orbit coupling is left out, which can move the gradients at and beside Sn. In our tests it moved some heavy elements' by next to nothing, and Bi's in Bi₂Se₃ by over half."], "caution": "Some of these results are doubtful; see the notes after them.", "structure": {"cell": {"a": 7.236, "c": 3.411}, "sites": [["Ti", "3f", 0.2402, 0, 0], ["Ti", "3g", 0.6366, 0, 0.5], ["Sn", "2c", "1/3", "2/3", 0], ["S", "1b", 0, 0, 0.5]], "relaxed_in": "r²SCAN", "starting_structure": "a guess, made by putting other elements into another crystal's structure, and relaxing or resizing it with learned potentials"}, "values": {"sites": {"Ti1": {"Vzz_1e21_V_per_m2": -3.31, "asymmetry": 0.28, "Vzz_axis": "at right angles to c", "isotope": "49Ti", "quadrupole_coupling_size_MHz": 19.8, "highest_NQR_line_MHz": 4.2}, "Ti2": {"Vzz_1e21_V_per_m2": -2.65, "asymmetry": 0.05, "Vzz_axis": "along c", "isotope": "49Ti", "quadrupole_coupling_size_MHz": 15.8, "highest_NQR_line_MHz": 3.39}, "Sn": {"Vzz_1e21_V_per_m2": 16.5, "asymmetry": 0.0}, "S": {"Vzz_1e21_V_per_m2": -1.95, "asymmetry": 0.0, "isotope": "33S", "quadrupole_coupling_size_MHz": 3.27, "highest_NQR_line_MHz": 1.64}}}, "ground_state": {"method": "r²SCAN", "program": "dft", "energy_above_hull_meV_per_atom": 3, "magnetic_order": "none"}, "notes_on_the_results": {"notes": ["At Sn and S, a coarser mesh of k-points may change the gradient by up to a quarter, or by 0.04 × 10²¹ V/m² where it is small."]}, "run_times": {"this_property": ["r²SCAN single point with electric field gradients (9 atoms, 3,456 k-points): 23 s on 16 vCPUs (AMD EPYC).", "r²SCAN single point with electric field gradients (9 atoms, 1,539 k-points): 38 s on 4 vCPUs (AMD EPYC).", "Together these used 8.7 vCPU-minutes."]}}